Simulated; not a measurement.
{"formula": "Sb2S3", "space_group": "Pnma", "property": "a dopant's or impurity's charge states, levels and formation energy", "of": {"defect": "P on S's site", "site": ["S", "4c", 0.0497, 0.25, 0.6223]}, "series": ["Guests on S's site in Sb2S3 (Pnma)", "P on S's site in different crystals"], "results": {"r²SCAN+rVV10": {"method": {"name": "r²SCAN+rVV10 supercell at one k-point, searched from several starting structures in PBEsol, corrected for its size, and set against HSE06's band edges, with the energies of the states that are stable or nearly so from a larger supercell of 120 atoms at four k-points", "program": "VASP 6.6.1 for the supercells and the alignment of the band edges, and our DFT code for the host's permittivities, gap in HSE06 and competing phases, with our own scripts for the search, the relaxations and the size correction", "known_error": "As it's run here, 23 levels of single acceptors were 0.20 eV from measured ones on average, or 48% of their mean depth, and mostly too deep. It gave no value for 1 more, which may be the harder ones. The tests of the method as it's run here weren't blind: the calculation, and our rules for which values count, were refined after results on those cases had been seen, though nothing was fitted to them. With earlier builds and no larger supercell, a blind test missed our pass mark on 15 acceptors, whose depths were 0.20 eV from measured ones on average (75% of the mean depth), and mostly too large. Formation energies were checked only for 8 interstitial 3d metals in Si, and were 0.43 eV (16%) from measured ones on average, and mostly too low.", "formation_energies": "They are VASP's, all raised by 0.01 eV, which is our DFT code's difference from it on single points at a charge of −1, each with its own elements. That is because VASP's PAW files here are lighter."}, "values": {"host_band_gap_in_HSE06_eV": 1.83, "stable_charges": [5, -1], "further_charges_may_be_stable": true, "transition_levels": [{"charges": "+5/-1", "above_valence_band_eV": 0.66, "below_conduction_band_eV": 1.16}], "formation_energy_with_fermi_level_at_valence_band_top_eV": {"+5": -2.38, "+4": -1.6, "+2": 0.49, "+1": 0.51, "0": 1.54, "-1": 1.6}, "formation_energy_with_fermi_level_in_mid_gap_eV": 0.69, "growth_for_these_energies": {"favours_the_defect": "most", "chemical_potentials_from_elements_at_0_K_eV": {"P": 0.0, "S": -0.53}, "in_equilibrium_with": ["elemental P", "elemental Sb"]}}, "bader_charges": {"method": "Bader's partition of r²SCAN+rVV10's density in our DFT code, on VASP's structures and spins, in units of e. They are usually much smaller than formal charges.", "by_the_cell's_charge": {"+5": {"guest": 0.84, "atom_that_it_replaces": -0.88, "nearest_neighbours": [{"element": "S", "count": 3, "mean_charge": -0.72, "in_the_perfect_crystal": -0.84}]}, "−1": {"guest": -0.8, "atom_that_it_replaces": -0.88, "nearest_neighbours": [{"element": "Sb", "count": 5, "mean_charge": 1.18, "in_the_perfect_crystal": 1.28}]}}}, "second_code": {"method": "Our DFT code repeated the stable states in r²SCAN+rVV10 as single points on VASP's structures and spins, with its own PAW files and its own energies of the elements. It then searched each for a lower electronic state, with the spin free and the atoms held. The structures, the band edges, any change in a larger supercell and any hydrogen-like estimate are taken from the first calculation, so those aren't checked.", "levels_above_valence_band": {"(+5/−1)": {"VASP_eV": 0.66, "dft_eV": 0.67, "difference_as_percent_of_the_gap": 0.3}}, "formation_energy_from_the_elements_in_mid_gap": {"VASP_eV": 1.21, "dft_eV": 1.22, "difference_as_percent": 0.8}, "search_by_charge": {"+5": "It found no state more than 0.05 eV lower.", "−1": "It found no state more than 0.05 eV lower."}}}, "HSE06": {"method": {"name": "HSE06 supercell at one k-point, with the atoms relaxed from where r²SCAN+rVV10 left them after a search in PBEsol, and corrected for its size, with r²SCAN+rVV10's changes of energy in a larger supercell of 120 atoms at four k-points", "program": "Our DFT code, after the semilocal runs in VASP 6.6.1, with our own scripts for the search, the relaxations and the size correction", "known_error": "As it's run here, 22 levels of single acceptors were 0.12 eV from measured ones on average, or 29% of their mean depth. It gave no value for 2 more, which may be the harder ones. The tests of the method as it's run here weren't blind: the calculation, and our rules for which values count, were refined after results on those cases had been seen, though nothing was fitted to them."}, "values": {"host_band_gap_eV": 1.84, "stable_charges": [5, -1], "further_charges_may_be_stable": true, "transition_levels": [{"charges": "+5/-1", "above_valence_band_eV": 0.7, "below_conduction_band_eV": 1.14}]}}, "DD-RSH-CAM": {"method": {"name": "DD-RSH-CAM supercell at one k-point, with the atoms relaxed from where r²SCAN+rVV10 left them after a search in PBEsol, and corrected for its size, with r²SCAN+rVV10's changes of energy in a larger supercell of 120 atoms at four k-points", "program": "Our DFT code, after the semilocal runs in VASP 6.6.1, with our own scripts for the search, the relaxations and the size correction", "known_error": "As it's run here, 20 levels of single acceptors were 0.53 eV from measured ones on average, or 122% of their mean depth, and mostly too deep. We count that as a miss. It gave no value for 4 more, which may be the harder ones. The tests of the method as it's run here weren't blind: the calculation, and our rules for which values count, were refined after results on those cases had been seen, though nothing was fitted to them."}, "values": {"host_band_gap_eV": 1.81, "stable_charges": [5, -1], "further_charges_may_be_stable": true, "transition_levels": [{"charges": "+5/-1", "above_valence_band_eV": 0.69, "below_conduction_band_eV": 1.12}]}}}, "formation_energy_from_the_elements_in_mid_gap": {"about": "The guest comes from its element at 0 K, and any atom that it replaces returns to its own, so no compound limits their chemical potentials. The Fermi level is in the middle of HSE06's gap, and each method has its own lowest charge there. The elements have r²SCAN's structures and magnetic orders in each method, but for weak moments and moves worth under 0.05 eV, and any change that r²SCAN found in a larger supercell is added in each. Unless it's noted otherwise, the r²SCAN and rev-vdW-DF2 values are VASP's, shifted by our DFT code's difference from it on single points in r²SCAN. The HSE06 value comes from the same code and supercells as its levels, with no dispersion forces. The rev-vdW-DF2 value comes from single points in VASP on r²SCAN's structures and spins, at each charge within 0.5 eV of the lowest in r²SCAN. HSE06's and rev-vdW-DF2's formation energies haven't been checked against measurements.", "r²SCAN+rVV10": {"program": "VASP, shifted towards our DFT code", "charge": -1, "energy_eV": 1.22}, "HSE06": {"program": "our DFT code", "charge": -1, "energy_eV": 1.13, "by_charge_with_fermi_level_at_valence_band_top_eV": {"+5": -2.15, "−1": 2.05}}, "rev-vdW-DF2": {"program": "VASP, shifted towards our DFT code", "charge": -1, "energy_eV": 1.17}, "agreement": {"on_the_sign": "they agree", "spread_eV": 0.09, "spread_as_percent_of_the_mean_size": 8}}, "explaining_quantities": {"about": "These are for the first supercell, and the charges that came out stable, except those whose energy is only an estimate. Each functional relaxes from the last one's structure, and stops once it's predicted to gain under 8 meV more (16 in r²SCAN, after its first step), so distances may be a few hundredths of an Å off its own minimum, or still the last one's. One k-point can split bonds that should be equal, by as much as 6% for a soft centre in a narrow gap, and so a splitting of that size doesn't show a real distortion. A guest's move off its site may be false too. Orbitals are Kohn–Sham ones at the supercell's one k-point, which misses the band edges, and count from that functional's own valence-band top with no correction for the cell's charge, so they aren't transition levels. The nearest atoms needn't all be bonded.", "host_band_edges_on_r²SCAN+rVV10's_structure_with_the_mean_potentials_aligned": {"r²SCAN+rVV10": {"valence_band_top_eV": 0.0, "conduction_band_bottom_eV": 1.45}, "HSE06": {"valence_band_top_eV": -0.23, "conduction_band_bottom_eV": 1.6}}, "host_static_permittivity_in_r²SCAN_principal_values": [11.1, 76.5, 126.2], "r²SCAN+rVV10": {"moments_and_shares": "within VASP's atomic spheres", "nearest_atoms_of_the_replaced_atom_Å": {"Sb": [2.47, 2.84, 2.85]}, "by_charge": {"+5": {"nearest_atoms_Å": {"S": [2.12, 2.16, 2.17]}, "guest_off_its_site_Å": 2.3, "largest_move_of_a_host_atom_Å": 0.48, "the_cell's_moment_μB": 0, "highest_filled_orbital": {"eV": -0.08, "percent_on_the_guest": 0}, "lowest_empty_orbital": {"eV": 1.24, "percent_on_the_guest": 1}}, "-1": {"nearest_atoms_Å": {"Sb": [2.53, 2.67, 2.68, 3.01, 3.02]}, "guest_off_its_site_Å": 0.08, "largest_move_of_a_host_atom_Å": 0.25, "the_cell's_moment_μB": 0, "highest_filled_orbital": {"eV": 0.04, "percent_on_the_guest": 10}, "lowest_empty_orbital": {"eV": 1.81, "percent_on_the_guest": 1}}}}, "HSE06": {"moments_and_shares": "Hirshfeld's and Voronoi's, in our DFT code", "nearest_atoms_of_the_replaced_atom_Å": {"Sb": [2.44, 2.82, 2.83]}, "by_charge": {"+5": {"nearest_atoms_Å": {"S": [2.11, 2.15, 2.15]}, "guest_off_its_site_Å": 2.33, "largest_move_of_a_host_atom_Å": 0.5, "the_cell's_moment_μB": 0, "highest_filled_orbital": {"eV": -0.11, "percent_on_the_guest": 0}, "lowest_empty_orbital": {"eV": 1.78, "percent_on_the_guest": 1}}, "-1": {"nearest_atoms_Å": {"Sb": [2.51, 2.63, 2.64, 3.04, 3.06]}, "guest_off_its_site_Å": 0.08, "largest_move_of_a_host_atom_Å": 0.27, "the_cell's_moment_μB": 0, "highest_filled_orbital": {"eV": 0.02, "percent_on_the_guest": 13}, "lowest_empty_orbital": {"eV": 2.23, "percent_on_the_guest": 1}}}}, "DD-RSH-CAM": {"moments_and_shares": "Hirshfeld's and Voronoi's, in our DFT code", "nearest_atoms_of_the_replaced_atom_Å": {"Sb": [2.44, 2.82, 2.83]}, "by_charge": {"+5": {"nearest_atoms_Å": {"S": [2.11, 2.15, 2.16]}, "guest_off_its_site_Å": 2.34, "largest_move_of_a_host_atom_Å": 0.49, "the_cell's_moment_μB": 0, "highest_filled_orbital": {"eV": -0.12, "percent_on_the_guest": 0}, "lowest_empty_orbital": {"eV": 1.75, "percent_on_the_guest": 1}}, "-1": {"nearest_atoms_Å": {"Sb": [2.52, 2.65, 2.66, 3.03, 3.05]}, "guest_off_its_site_Å": 0.08, "largest_move_of_a_host_atom_Å": 0.26, "the_cell's_moment_μB": 0, "highest_filled_orbital": {"eV": 0.0, "percent_on_the_guest": 13}, "lowest_empty_orbital": {"eV": 2.21, "percent_on_the_guest": 1}}}}}, "structure": {"host": {"relaxed_in": "r²SCAN+rVV10", "relaxed_by": "our DFT code", "cell": {"a": 11.467, "b": 3.841, "c": 11.223}, "sites": [["Sb", "4c", 0.029, 0.25, 0.1735], ["Sb", "4c", 0.3524, 0.25, 0.9652], ["S", "4c", 0.0497, 0.25, 0.6223], ["S", "4c", 0.2047, 0.25, 0.3092], ["S", "4c", 0.3759, 0.25, 0.561]], "starting_structure": "a calculated one from the Materials Project"}, "defect_in_r²SCAN+rVV10": {"supercell_vectors_Å": [[0.0, 0.0, -11.223], [0.0, -11.467, 0.0], [-11.522, 0.0, 0.0]], "the_16_nearest_atoms_from_the_guest_by_charge_Å": {"+5": [["S", 0.03, 1.59, 1.4], ["S", 1.72, 0.63, -1.15], ["S", -1.75, 0.61, -1.13], ["Sb", 1.91, -1.06, 2.65], ["Sb", -1.91, -1.03, 2.67], ["Sb", 2.02, 2.89, 0.09], ["Sb", -2.03, 2.88, 0.09], ["Sb", -0.02, 1.41, -3.39], ["Sb", -1.86, -3.0, -1.71], ["Sb", 1.85, -3.01, -1.71], ["S", -0.03, 3.58, -2.18], ["S", 0.01, -0.38, 4.36], ["S", 3.83, 1.66, 1.39], ["S", -3.84, 1.67, 1.39], ["S", -3.86, -2.16, 0.72], ["S", 3.87, -2.17, 0.72]], "-1": [["Sb", 0.0, -2.28, 1.1], ["Sb", 1.84, 1.06, 1.62], ["Sb", -1.84, 1.06, 1.63], ["Sb", 1.89, -0.93, -2.15], ["Sb", -1.91, -0.93, -2.15], ["S", -1.93, -1.13, 2.81], ["S", -1.93, -2.96, -0.67], ["S", 1.94, -1.12, 2.82], ["S", 1.93, -2.97, -0.67], ["S", 0.02, 3.74, 0.77], ["S", -3.83, -0.02, 0.05], ["S", 3.84, -0.02, 0.04], ["S", 0.01, 1.79, 3.49], ["S", -1.91, 2.82, -2.01], ["S", 1.93, 2.82, -2.01], ["S", -0.01, -1.99, -3.46]]}}}, "notes": {"on all the methods": ["Charges from +5 to −1 were calculated, in a supercell of 60 atoms whose images lie 11.2 Å apart. There, at one mean-value k-point, away from Γ, VASP relaxed 183 defect structures with PBEsol, and then, with r²SCAN+rVV10, the best at each charge that the defect held. A relaxation stops, often at its first step in the second functional, once it is predicted to gain under 4 meV more in the first or 8 meV in the second (16 after its first step), and that gain is counted. One that runs out of steps may have up to 50 meV left. The size correction (after Kumagai and Oba) uses a static permittivity of 11 to 126 by axis. Of the structures in PBEsol, 28 began from random distortions on the reported site, at charges of +5, +4 and −1, and 13 of these came to no usable end. Where PBEsol left other forms near the best there, the lowest few were relaxed in r²SCAN+rVV10 too. Last, ten in PBEsol began from the best structure of a nearby charge, which led to a lower state at a charge of +3. That stage, with its finds carried to nearby charges, lowered the first supercell's own state by 0.32 eV at +3. Since the first supercell's size can decide between close structures, four more of them, at charges of +5 and +4, were relaxed in r²SCAN+rVV10 in a larger one too. No clearly lower state came of that. Each of three sites of S had its own search through the charges. The numbers here are for the site S1, on which the defect costs least in r²SCAN+rVV10, to within 0.05 eV, at a charge of +5.", "At a charge of +3 at least one starting structure didn't settle, or moved atoms too far out for this cell, and is left out. At a charge of +5 the correction for the cell's size is −0.7 eV. It takes the charge as a point, and hasn't been tested here at so high a charge, so what rests on that state is less sure than usual.", "The levels on the other sites are only for information, and are from r²SCAN+rVV10's energies in the first supercell, counted from HSE06's valence-band top. On S2 it costs as much in mid-gap, and has (+5/−1) at 0.73 eV. On S3 it costs 0.04 eV more in mid-gap, and has (+5/+1) at 0.79 eV; (+1/−1) at 0.82 eV.", "No charge more positive than +5 was calculated, though it may reach one, so a level may be missing, and the formation energy too high.", "At a charge of +5 it has moved so far that it is really an interstitial beside a vacancy.", "Only the nearest neighbours are listed, so longer bonds may be left out.", "An element's sites are numbered in the order in which the structure lists them.", "Every value leaves out spin–orbit coupling, which in r²SCAN+rVV10 narrows the host's gap by 0.06 eV (4%).", "The host was relaxed with its symmetry kept. On a coarser k-mesh that both codes took, VASP's gap with the supercell's PAW files differs from our DFT code's in HSE06 by −0.042 eV (−2.3%), and in DD-RSH-CAM by −0.082 eV (−4.5%). The conduction-band bottom is set by our DFT code's gap, so depths below it from VASP's cells would change by as much against VASP's own.", "DD-RSH-CAM's share of exact exchange comes from the electronic permittivity in r²SCAN, and wasn't made self-consistent. Fitted to the screening in the random-phase approximation on r²SCAN's bands, its inverse range is 1.24 Å⁻¹.", "The search can still miss a lower structure. In 91 settled defects of a random sample, twelve further random starting structures at each charge that they held lowered the least energy at some Fermi level by over 0.1 eV in 11, in r²SCAN's first supercell. The median of those falls was 0.4 eV (17% of the gap), and the largest 1.9 eV. Counting unstable charges too, 27 of 424 states fell by over 0.1 eV. This record's values include no such further random structures.", "At a charge of +3, the search's last stage replaced its earlier state, for a gain of under 0.5 eV. That earlier state could still be the lower in a larger supercell or a hybrid.", "To scale any error here, 0.1 eV is 5.5% of this crystal's gap in HSE06. The tests and other runs of ours that the methods' notes cite mostly used earlier builds of the programs."], "on r²SCAN+rVV10": ["Aligned by the mean electrostatic potential, HSE06's valence-band top lies 0.23 eV below r²SCAN+rVV10's, and its conduction-band bottom 0.15 eV above r²SCAN+rVV10's, whose gap is 1.45 eV with the supercell's settings. Unless it is said below, a deep level stays put while those edges move, so its depth changes by that edge's shift.", "With r²SCAN+rVV10, VASP also relaxed the states that are stable or nearly so in a larger supercell, of 120 atoms whose images lie 16.0 Å apart, and corrected them likewise. That changed their energies by +1.14 eV at +5, +0.76 eV at +4, +0.39 eV at +3, +0.18 eV at +2, +0.04 eV at +1, +0.04 eV at 0 and 0.00 eV at −1. In that cell they and the perfect crystal were last relaxed with four k-points in place of one, which by itself changed their energies by up to 0.01 eV, except that a state with a trapped or a widely spread carrier kept one, and takes that change from a state without it. The results include those changes, while the structures are the first cell's. Any other charge takes the change of the nearest one that was repeated. Counting from the valence-band top, the first cell alone gave (+5/−1) at 0.85 eV. A still larger cell might move (+5/−1) by up to as much again, either way.", "The level (+5/−1) takes more than one electron at once (negative U), and there the charge +4 lies 0.12 eV higher, +3 lies 0.26 eV higher, +2 lies 0.88 eV higher, +1 lies 0.24 eV higher and 0 lies 0.60 eV higher.", "At a charge of −1, it has 5 Sb at 2.53 to 3.02 Å, where S had 5 Sb at 2.47 to 3.12 Å. At a charge of +5, it has 3 S at 2.12 to 2.17 Å, where S had 3 Sb at 2.47 to 2.84 Å (of which 3 Sb are now 3.43 to 5.25 Å away), and lies 2.3 Å off the site.", "At a charge of +1 it or the atoms near it can rearrange, but the best such structure that was found misses being stable by 0.24 eV where it comes nearest: it has 1 S at 2.16 Å and 2 Sb at 2.55 to 2.81 Å, where S had 3 Sb at 2.47 to 2.84 Å (of which 1 Sb is now 3.59 Å away), and lies 0.7 Å off the site, and one S atom has moved 0.8 Å towards the defect's site.", "With the Fermi level less than 0.48 eV above the valence-band top, or less than 0.22 eV below the conduction-band bottom, its energy is below zero, so it would form until it had pushed the Fermi level back.", "The chemical potentials rest on energies at 0 K in r²SCAN+rVV10, by our DFT code, of the elements, the host and any competing phases, each relaxed within its symmetry and searched for lower magnetic states in small cells. Those phases were picked from lists of known and predicted crystals by earlier calculations and learned potentials' estimates, so one may have been missed. Unmeasured cells that seem to be only the host with a little of the guest weren't counted."], "on HSE06": ["Our DFT code then relaxed the perfect cell and seven of the defect's structures in HSE06, on the same lattice but without dispersion forces. The perfect cell's atoms moved by up to 0.03 Å, which gained 0.14 eV, and the defect's structures were given the same moves beforehand. The valence-band top and the gap of 1.84 eV are HSE06's by our DFT code for the crystal's own cell, whose atoms were relaxed likewise, but on a k-mesh and with its symmetry kept. That widened the gap by 0.01 eV.", "At each structure's end our DFT code searched for a lower electronic state, with the net spin free. The atoms were held in that search, so it can miss a state that is lower only once they have moved. For the states that count it found none more than 0.03 eV lower.", "With r²SCAN+rVV10, VASP also relaxed the states that are stable or nearly so in a larger supercell, of 120 atoms whose images lie 16.0 Å apart, and corrected them likewise. That changed their energies by +1.14 eV at +5, +0.76 eV at +4, +0.39 eV at +3, +0.18 eV at +2, +0.04 eV at +1, +0.04 eV at 0 and 0.00 eV at −1. In that cell they and the perfect crystal were last relaxed with four k-points in place of one, which by itself changed their energies by up to 0.01 eV, except that a state with a trapped or a widely spread carrier kept one, and takes that change from a state without it. HSE06 wasn't run in that cell, and its energies at those charges are given the same changes. A still larger cell might move a level by up to as much again, either way. Any other charge takes the change of the nearest one that was repeated.", "As the Fermi level rises through the gap, the defect's charge goes from +5 to −1. (+5/−1) lies 0.70 eV above the valence-band top and 1.14 eV below the conduction-band bottom. It takes more than one electron at once (negative U), and there the charge +4 lies 0.13 eV higher, +3 lies 0.24 eV higher, +2 lies 1.03 eV higher, +1 lies 0.21 eV higher and 0 lies 0.50 eV higher.", "Counting from the valence-band top, the study from r²SCAN+rVV10's energies, in HSE06's gap of 1.83 eV on r²SCAN's structure, has (+5/−1) at 0.66 eV.", "At a charge of −1, it has 5 Sb at 2.51 to 3.06 Å, where S had 5 Sb at 2.43 to 3.13 Å. At a charge of +5, it has 3 S at 2.11 to 2.15 Å, where S had 3 Sb at 2.43 to 2.83 Å (of which 3 Sb are now 3.44 to 5.26 Å away), and lies 2.3 Å off the site.", "At a charge of +1 it can rearrange, but the best such structure that was found misses being stable by 0.21 eV where it comes nearest: it has 1 S at 2.15 Å and 2 Sb at 2.54 to 2.78 Å, where S had 3 Sb at 2.43 to 2.83 Å (of which 1 Sb is now 3.59 Å away), and lies 0.7 Å off the site, and one S atom has moved 0.7 Å towards the defect's site.", "The defect's own relaxation in HSE06 gained 0.08 eV at +5, 0.08 eV at +4, 0.07 eV at +3, 0.05 eV at +2, 0.03 eV at +1, 0.03 eV at 0 and 0.02 eV at −1."], "on DD-RSH-CAM": ["Our DFT code then relaxed the perfect cell and seven of the defect's structures in DD-RSH-CAM, on the same lattice but without dispersion forces. The perfect cell's atoms moved by up to 0.03 Å, which gained 0.10 eV, and the defect's structures were given the same moves beforehand. The valence-band top and the gap of 1.81 eV are DD-RSH-CAM's by our DFT code for the crystal's own cell, whose atoms were relaxed likewise, but on a k-mesh and with its symmetry kept. That widened the gap by 0.01 eV. DD-RSH-CAM's share of exact exchange falls from 100% at short range to 9% at long range, which is the inverse of the crystal's electronic permittivity, and is half way between at 0.4 Å.", "At each structure's end our DFT code searched for a lower electronic state, with the net spin free. The atoms were held in that search, so it can miss a state that is lower only once they have moved. For the states that count it found none more than 0.03 eV lower.", "With r²SCAN+rVV10, VASP also relaxed the states that are stable or nearly so in a larger supercell, of 120 atoms whose images lie 16.0 Å apart, and corrected them likewise. That changed their energies by +1.14 eV at +5, +0.76 eV at +4, +0.39 eV at +3, +0.18 eV at +2, +0.04 eV at +1, +0.04 eV at 0 and 0.00 eV at −1. In that cell they and the perfect crystal were last relaxed with four k-points in place of one, which by itself changed their energies by up to 0.01 eV, except that a state with a trapped or a widely spread carrier kept one, and takes that change from a state without it. DD-RSH-CAM wasn't run in that cell, and its energies at those charges are given the same changes. A still larger cell might move a level by up to as much again, either way. Any other charge takes the change of the nearest one that was repeated.", "As the Fermi level rises through the gap, the defect's charge goes from +5 to −1. (+5/−1) lies 0.69 eV above the valence-band top and 1.12 eV below the conduction-band bottom. It takes more than one electron at once (negative U), and there the charge +4 lies 0.11 eV higher, +3 lies 0.24 eV higher, +2 lies 0.98 eV higher, +1 lies 0.20 eV higher and 0 lies 0.48 eV higher.", "Counting from the valence-band top, the study from r²SCAN+rVV10's energies, in HSE06's gap of 1.8 eV, has (+5/−1) at 0.66 eV. That puts (+5/−1) 1.16 eV below HSE06's conduction-band bottom.", "At a charge of −1, it has 5 Sb at 2.52 to 3.05 Å, where S had 5 Sb at 2.44 to 3.13 Å. At a charge of +5, it has 3 S at 2.11 to 2.16 Å, where S had 3 Sb at 2.44 to 2.83 Å (of which 3 Sb are now 3.44 to 5.26 Å away), and lies 2.3 Å off the site.", "At a charge of +1 it can rearrange, but the best such structure that was found misses being stable by 0.20 eV where it comes nearest: it has 1 S at 2.15 Å and 2 Sb at 2.54 to 2.79 Å, where S had 3 Sb at 2.44 to 2.83 Å (of which 1 Sb is now 3.59 Å away), and lies 0.7 Å off the site, and one S atom has moved 0.7 Å towards the defect's site.", "The defect's own relaxation in DD-RSH-CAM gained 0.07 eV at +5, 0.07 eV at +4, 0.05 eV at +3, 0.04 eV at +2, 0.02 eV at +1, 0.03 eV at 0 and 0.02 eV at −1.", "The following capture's numbers are only for information, and aren't settled, since one of its two states isn't counted as stable. At a charge of 0 the defect can capture an electron from the conduction-band bottom, which frees 1.59 eV. The atoms then move, by 3.8 amu^½ Å in mass-weighted distance, and give 0.35 eV to phonons, so the emission peaks at 1.25 eV. Of that relaxation, 0.14 eV is the correction for the cell's size, mostly for the ions' polarisation beyond it. The motion and its forces are only those within the cell. By the forces that set off that motion, the phonons' mean energy is 23 meV, and so the Huang–Rhys factor is 15. That makes the band 0.21 eV wide at half its height in the cold, and 0.33 eV at 300 K. The two states' parabolas cross 1.1 eV up, which is the classical barrier to capture without light. Any error in DD-RSH-CAM's gap passes into these energies. This capture is at the level (0/−1), 0.22 eV above the valence-band top and 1.59 eV below the conduction-band bottom. That isn't among the levels above, since the state at a charge of 0 misses being stable by 0.48 eV where it comes nearest. In that state, with one unpaired electron and 53% of the atoms' spin on one P, one S and one Sb, it has 5 Sb at 2.56 to 3.07 Å, where S had 5 Sb at 2.44 to 3.13 Å."]}, "run_times": ["HSE06 single point, with a search for lower states, in our DFT code (60 atoms): 132 s on 8 vCPUs (AMD EPYC).", "HSE06 relaxation, with a search for lower states, in our DFT code (60 atoms): 11 s on one H100.", "HSE06 band edges of the host in our DFT code, 2 runs (20 atoms): 21 to 49 s each on 16 vCPUs (AMD EPYC, Intel Xeon).", "HSE06 relaxation of the host's own cell in our DFT code (20 atoms): 162 s on 8 vCPUs (Intel Xeon).", "HSE06 relaxation, with a search for lower states, in our DFT code, 7 runs (60 atoms): 207 to 1,452 s each on 8 vCPUs (AMD EPYC, Intel Xeon).", "DD-RSH-CAM single point, with a search for lower states, in our DFT code, 2 runs (60 atoms): 106 to 189 s each on 8 vCPUs (AMD EPYC).", "DD-RSH-CAM relaxation, with a search for lower states, in our DFT code, 8 runs (60 atoms): 157 to 1,247 s each on 8 vCPUs (AMD EPYC, Intel Xeon).", "DD-RSH-CAM band edges of the host in our DFT code, 2 runs (20 atoms): 25 to 55 s each on 16 vCPUs (AMD EPYC, Intel Xeon).", "DD-RSH-CAM relaxation of the host's own cell in our DFT code (20 atoms): 129 s on 8 vCPUs (AMD EPYC).", "HSE06 single point of a reference in our DFT code, 2 runs (4 to 32 atoms): 9 to 44 s each on 8 vCPUs (AMD EPYC).", "r²SCAN+rVV10 single point, with a search for lower states, in our DFT code, 3 runs (60 atoms): 38 to 120 s each on 8 vCPUs (AMD EPYC, Intel Xeon).", "r²SCAN+rVV10 single point of a reference in our DFT code, 2 runs (4 to 32 atoms): 5 to 6 s each on 8 vCPUs (AMD EPYC, Intel Xeon)."]}